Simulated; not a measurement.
{"material": "amorphous Ti₀.₇Sc₀.₃O₁.₈₅ on GaN", "family": "amorphous insulators on GaN and silicon carbide", "design": {"channel": "GaN", "host": "Ti", "guest": "Sc", "share": 0.3, "nitrogen": 0}, "what": "one periodic stack of amorphous Ti₀.₇Sc₀.₃O₁.₈₅ and GaN(0001), with two interfaces", "formula": "Ga120Sc12Ti28H18N120O83", "method": "Quenched from the melt with the learned potential PET-MAD, and partly relaxed in r²SCAN with the channel's inner planes held. The barriers use this stack's line-up, HSE06 edges for the channel, and dielectric-dependent PBE0 edges for the vibrating glass. The channel is two mirrored halves, whose backs are capped with hydrogen and face each other across a gap.", "check_against_measurements": {"summary": "Barriers for holes were compared with 18 photoemission values from three groups, mostly of simple oxides on GaN. A change of insulator within one group's values was 0.63 eV off, against 1.03 eV for predicting no change, but among the metal oxides alone it was hardly better than predicting no change. Barriers for electrons failed the same check (1.6 eV off, no better than no change), and oxynitrides, the interface's own dipole and the other properties are unchecked.", "properties": {"barrier for holes": {"bar": "missed, with an error in a change of 0.63 eV, where 0.5 was allowed and predicting no change gives 1.03", "least_change_taken_as_resolved": "0.65 eV"}}, "failed": {"barrier for electrons": "an error in a change of 1.63 eV, against a bar of 0.50 and 1.60 for predicting no change"}}, "known_limit": "Against 12 measured cases on GaN and SiC, ten of this method's conduction edges were within about 0.8 eV, as often high as low. MgO's was about 3 eV too low, and that of an oxide of Al and Ti 1.5 eV too high. So a change in the barrier for electrons between insulators was no better than predicting none.", "caveats": ["By our own rule, a cell is partly crystallised if its cations' strongest Bragg peak is over half a perfect crystal's. Glassy ones have 0.15 to 0.4 of it, and some lie between.", "The hybrid's gaps of these glasses can miss those of real films by about 2 eV either way. Silica's is 9.9 eV against a measured 8.9 (Afanas'ev and Stesmans, 2000), and MgO's barriers on GaN are 2.3 eV for holes and 0.1 for electrons, against a measured 1.2 and 2.8 (Supardan and colleagues, 2019)."], "against_photoemission": "This very pair wasn't compared. In the check's TiO₂ on GaN, the insulator's conduction edge over the channel's valence edge is 0.53 eV above one group's measured value, and the barrier for holes is 0.34 eV above one group's measured value. This design may miss by another amount.", "quench_ps": 13.8, "partly_crystallised": false, "strongest_bragg_peak_of_the_cations": 0.298, "barriers_ev": {"electrons": 0.725, "holes": 1.001}, "r2scan_gap_at_one_k_point_ev": 2.366, "largest_force_left_ev_angstrom": 0.043, "structure_from_learned_potential": {"lattice_angstrom": [[9.567, 5.524, 0.0], [-9.567, 5.524, 0.0], [0.0, 0.0, 46.296]], "sites_fractional": [["Ga", 0.0025, 0.5017, 0.606], ["Ga", 0.1723, 0.8322, 0.6063], ["Ga", 0.0007, 0.9994, 0.6073], ["Ga", 0.162, 0.3308, 0.6065], ["Ga", 0.332, 0.6652, 0.6029], ["Ga", 0.3334, 0.1682, 0.6053], ["Ga", 0.5007, 0.5018, 0.6046], ["Ga", 0.6679, 0.8359, 0.6042], ["Ga", 0.5032, 0.0062, 0.6067], ["Ga", 0.667, 0.3352, 0.6069], ["Ga", 0.8363, 0.667, 0.6064], ["Ga", 0.833, 0.1713, 0.6054], ["N", 0.1661, 0.6661, 0.591], ["N", 0.3344, 0.0015, 0.5921], ["N", 0.1652, 0.1659, 0.5925], ["N", 0.3308, 0.4956, 0.5916], ["N", 0.5004, 0.837, 0.5921], ["N", 0.5011, 0.3354, 0.5921], ["N", 0.6696, 0.6682, 0.5917], ["N", 0.8352, 0.0036, 0.5927], ["N", 0.6664, 0.1702, 0.5913], ["N", 0.8346, 0.5, 0.5927], ["N", 0.0047, 0.834, 0.593], ["N", 0.0001, 0.3358, 0.5914], ["Ga", 0.1658, 0.6665, 0.5494], ["Ga", 0.3336, 0.0, 0.5501], ["Ga", 0.1663, 0.1665, 0.5503], ["Ga", 0.3325, 0.4983, 0.5496], ["Ga", 0.5003, 0.8348, 0.5498], ["Ga", 0.5005, 0.3333, 0.55], ["Ga", 0.6674, 0.6666, 0.5497], ["Ga", 0.8343, 0.0012, 0.5502], ["Ga", 0.6665, 0.1673, 0.5499], ["Ga", 0.8334, 0.4996, 0.5504], ["Ga", 0.001, 0.8336, 0.5506], ["Ga", 0.0001, 0.3339, 0.5498], ["N", 0.0, 0.5, 0.5361], ["N", 0.1667, 0.8333, 0.5361], ["N", 0.0, 0.0, 0.5361], ["N", 0.1667, 0.3333, 0.5361], ["N", 0.3333, 0.6667, 0.5361], ["N", 0.3333, 0.1667, 0.5361], ["N", 0.5, 0.5, 0.5361], ["N", 0.6667, 0.8333, 0.5361], ["N", 0.5, 0.0, 0.5361], ["N", 0.6667, 0.3333, 0.5361], ["N", 0.8333, 0.6667, 0.5361], ["N", 0.8333, 0.1667, 0.5361], ["Ga", 0.0, 0.5, 0.4938], ["Ga", 0.1667, 0.8333, 0.4938], ["Ga", 0.0, 0.0, 0.4938], ["Ga", 0.1667, 0.3333, 0.4938], ["Ga", 0.3333, 0.6667, 0.4938], ["Ga", 0.3333, 0.1667, 0.4938], ["Ga", 0.5, 0.5, 0.4938], ["Ga", 0.6667, 0.8333, 0.4938], ["Ga", 0.5, 0.0, 0.4938], ["Ga", 0.6667, 0.3333, 0.4938], ["Ga", 0.8333, 0.6667, 0.4938], ["Ga", 0.8333, 0.1667, 0.4938], ["N", 0.1667, 0.6667, 0.48], ["N", 0.3333, 1.0, 0.48], ["N", 0.1667, 0.1667, 0.48], ["N", 0.3333, 0.5, 0.48], ["N", 0.5, 0.8333, 0.48], ["N", 0.5, 0.3333, 0.48], ["N", 0.6667, 0.6667, 0.48], ["N", 0.8333, 1.0, 0.48], ["N", 0.6667, 0.1667, 0.48], ["N", 0.8333, 0.5, 0.48], ["N", 0.0, 0.8333, 0.48], ["N", 1.0, 0.3333, 0.48], ["Ga", 0.1667, 0.6667, 0.4377], ["Ga", 0.3333, 1.0, 0.4377], ["Ga", 0.1667, 0.1667, 0.4377], ["Ga", 0.3333, 0.5, 0.4377], ["Ga", 0.5, 0.8333, 0.4377], ["Ga", 0.5, 0.3333, 0.4377], ["Ga", 0.6667, 0.6667, 0.4377], ["Ga", 0.8333, 1.0, 0.4377], ["Ga", 0.6667, 0.1667, 0.4377], ["Ga", 0.8333, 0.5, 0.4377], ["Ga", 0.0, 0.8333, 0.4377], ["Ga", 1.0, 0.3333, 0.4377], ["N", 0.0, 0.5, 0.4239], ["N", 0.1667, 0.8333, 0.4239], ["N", 0.0, 0.0, 0.4239], ["N", 0.1667, 0.3333, 0.4239], ["N", 0.3333, 0.6667, 0.4239], ["N", 0.3333, 0.1667, 0.4239], ["N", 0.5, 0.5, 0.4239], ["N", 0.6667, 0.8333, 0.4239], ["N", 0.5, 0.0, 0.4239], ["N", 0.6667, 0.3333, 0.4239], ["N", 0.8333, 0.6667, 0.4239], ["N", 0.8333, 0.1667, 0.4239], ["Ga", 0.0, 0.5, 0.3816], ["Ga", 0.1667, 0.8333, 0.3816], ["Ga", 0.0, 0.0, 0.3816], ["Ga", 0.1667, 0.3333, 0.3816], ["Ga", 0.3333, 0.6667, 0.3816], ["Ga", 0.3333, 0.1667, 0.3816], ["Ga", 0.5, 0.5, 0.3816], ["Ga", 0.6667, 0.8333, 0.3816], ["Ga", 0.5, 0.0, 0.3816], ["Ga", 0.6667, 0.3333, 0.3816], ["Ga", 0.8333, 0.6667, 0.3816], ["Ga", 0.8333, 0.1667, 0.3816], ["N", 0.1667, 0.6667, 0.3678], ["N", 0.3333, 1.0, 0.3678], ["N", 0.1667, 0.1667, 0.3678], ["N", 0.3333, 0.5, 0.3678], ["N", 0.5, 0.8333, 0.3678], ["N", 0.5, 0.3333, 0.3678], ["N", 0.6667, 0.6667, 0.3678], ["N", 0.8333, 1.0, 0.3678], ["N", 0.6667, 0.1667, 0.3678], ["N", 0.8333, 0.5, 0.3678], ["N", 0.0, 0.8333, 0.3678], ["N", 1.0, 0.3333, 0.3678], ["H", 0.3333, 1.0, 0.3458], ["H", 0.1667, 0.1667, 0.3458], ["H", 0.3333, 0.5, 0.3458], ["H", 0.5, 0.8333, 0.3458], ["H", 0.6667, 0.6667, 0.3458], ["H", 0.6667, 0.1667, 0.3458], ["H", 0.8333, 0.5, 0.3458], ["H", 0.0, 0.8333, 0.3458], ["H", 1.0, 0.3333, 0.3458], ["Ga", 0.9962, 0.5032, 0.0007], ["Ga", 0.169, 0.8336, 0.9971], ["Ga", 0.999, 0.003, 0.9978], ["Ga", 0.1613, 0.334, 0.998], ["Ga", 0.3316, 0.6656, 0.0011], ["Ga", 0.3324, 0.1675, 0.0006], ["Ga", 0.4982, 0.5024, 0.0005], ["Ga", 0.6677, 0.8331, 0.0005], ["Ga", 0.5017, 0.0011, 0.0015], ["Ga", 0.6658, 0.3335, 0.0029], ["Ga", 0.8311, 0.6664, 0.0019], ["Ga", 0.8322, 0.167, 0.9999], ["N", 0.1648, 0.6693, 0.014], ["N", 0.3319, 0.999, 0.0139], ["N", 0.1653, 0.1698, 0.0127], ["N", 0.3283, 0.4961, 0.0138], ["N", 0.4997, 0.8324, 0.0136], ["N", 0.4984, 0.3348, 0.0138], ["N", 0.6655, 0.6666, 0.0155], ["N", 0.8338, 0.0017, 0.0137], ["N", 0.6673, 0.1665, 0.0151], ["N", 0.8322, 0.5012, 0.0154], ["N", 0.0024, 0.8368, 0.0116], ["N", 0.9974, 0.3354, 0.0135], ["Ga", 0.1664, 0.6677, 0.0559], ["Ga", 0.3326, 0.9992, 0.0558], ["Ga", 0.1662, 0.1674, 0.0553], ["Ga", 0.3322, 0.4987, 0.0559], ["Ga", 0.5003, 0.833, 0.056], ["Ga", 0.4995, 0.3337, 0.0562], ["Ga", 0.6664, 0.6666, 0.0567], ["Ga", 0.8338, 0.0003, 0.0557], ["Ga", 0.6673, 0.1663, 0.0567], ["Ga", 0.8338, 0.5004, 0.0569], ["Ga", 0.0015, 0.8347, 0.055], ["Ga", 0.0, 0.3336, 0.0557], ["N", 0.0, 0.5, 0.0699], ["N", 0.1667, 0.8333, 0.0699], ["N", 0.0, 0.0, 0.0699], ["N", 0.1667, 0.3333, 0.0699], ["N", 0.3333, 0.6667, 0.0699], ["N", 0.3333, 0.1667, 0.0699], ["N", 0.5, 0.5, 0.0699], ["N", 0.6667, 0.8333, 0.0699], ["N", 0.5, 0.0, 0.0699], ["N", 0.6667, 0.3333, 0.0699], ["N", 0.8333, 0.6667, 0.0699], ["N", 0.8333, 0.1667, 0.0699], ["Ga", 0.0, 0.5, 0.1122], ["Ga", 0.1667, 0.8333, 0.1122], ["Ga", 0.0, 0.0, 0.1122], ["Ga", 0.1667, 0.3333, 0.1122], ["Ga", 0.3333, 0.6667, 0.1122], ["Ga", 0.3333, 0.1667, 0.1122], ["Ga", 0.5, 0.5, 0.1122], ["Ga", 0.6667, 0.8333, 0.1122], ["Ga", 0.5, 0.0, 0.1122], ["Ga", 0.6667, 0.3333, 0.1122], ["Ga", 0.8333, 0.6667, 0.1122], ["Ga", 0.8333, 0.1667, 0.1122], ["N", 0.1667, 0.6667, 0.126], ["N", 0.3333, 1.0, 0.126], ["N", 0.1667, 0.1667, 0.126], ["N", 0.3333, 0.5, 0.126], ["N", 0.5, 0.8333, 0.126], ["N", 0.5, 0.3333, 0.126], ["N", 0.6667, 0.6667, 0.126], ["N", 0.8333, 1.0, 0.126], ["N", 0.6667, 0.1667, 0.126], ["N", 0.8333, 0.5, 0.126], ["N", 0.0, 0.8333, 0.126], ["N", 1.0, 0.3333, 0.126], ["Ga", 0.1667, 0.6667, 0.1683], ["Ga", 0.3333, 1.0, 0.1683], ["Ga", 0.1667, 0.1667, 0.1683], ["Ga", 0.3333, 0.5, 0.1683], ["Ga", 0.5, 0.8333, 0.1683], ["Ga", 0.5, 0.3333, 0.1683], ["Ga", 0.6667, 0.6667, 0.1683], ["Ga", 0.8333, 1.0, 0.1683], ["Ga", 0.6667, 0.1667, 0.1683], ["Ga", 0.8333, 0.5, 0.1683], ["Ga", 0.0, 0.8333, 0.1683], ["Ga", 1.0, 0.3333, 0.1683], ["N", 0.0, 0.5, 0.1821], ["N", 0.1667, 0.8333, 0.1821], ["N", 0.0, 0.0, 0.1821], ["N", 0.1667, 0.3333, 0.1821], ["N", 0.3333, 0.6667, 0.1821], ["N", 0.3333, 0.1667, 0.1821], ["N", 0.5, 0.5, 0.1821], ["N", 0.6667, 0.8333, 0.1821], ["N", 0.5, 0.0, 0.1821], ["N", 0.6667, 0.3333, 0.1821], ["N", 0.8333, 0.6667, 0.1821], ["N", 0.8333, 0.1667, 0.1821], ["Ga", 0.0, 0.5, 0.2244], ["Ga", 0.1667, 0.8333, 0.2244], ["Ga", 0.0, 0.0, 0.2244], ["Ga", 0.1667, 0.3333, 0.2244], ["Ga", 0.3333, 0.6667, 0.2244], ["Ga", 0.3333, 0.1667, 0.2244], ["Ga", 0.5, 0.5, 0.2244], ["Ga", 0.6667, 0.8333, 0.2244], ["Ga", 0.5, 0.0, 0.2244], ["Ga", 0.6667, 0.3333, 0.2244], ["Ga", 0.8333, 0.6667, 0.2244], ["Ga", 0.8333, 0.1667, 0.2244], ["N", 0.1667, 0.6667, 0.2382], ["N", 0.3333, 1.0, 0.2382], ["N", 0.1667, 0.1667, 0.2382], ["N", 0.3333, 0.5, 0.2382], ["N", 0.5, 0.8333, 0.2382], ["N", 0.5, 0.3333, 0.2382], ["N", 0.6667, 0.6667, 0.2382], ["N", 0.8333, 1.0, 0.2382], ["N", 0.6667, 0.1667, 0.2382], ["N", 0.8333, 0.5, 0.2382], ["N", 0.0, 0.8333, 0.2382], ["N", 1.0, 0.3333, 0.2382], ["H", 0.3333, 1.0, 0.2603], ["H", 0.1667, 0.1667, 0.2603], ["H", 0.3333, 0.5, 0.2603], ["H", 0.5, 0.8333, 0.2603], ["H", 0.6667, 0.6667, 0.2603], ["H", 0.6667, 0.1667, 0.2603], ["H", 0.8333, 0.5, 0.2603], ["H", 0.0, 0.8333, 0.2603], ["H", 1.0, 0.3333, 0.2603], ["O", 0.819, 0.2058, 0.644], ["O", 0.1996, 0.0119, 0.8362], ["O", 0.1963, 0.0336, 0.6951], ["Ti", 0.5436, 0.2659, 0.7341], ["O", 0.6935, 0.3326, 0.9636], ["O", 0.2027, 0.851, 0.9566], ["Ti", 0.6801, 0.196, 0.6688], ["Ti", 0.8044, 0.9212, 0.8839], ["O", 0.0257, 0.5183, 0.6465], ["Ti", 0.504, 0.6714, 0.6618], ["Ti", 0.0107, 0.357, 0.6692], ["O", 0.6887, 0.8147, 0.962], ["Sc", 0.1241, 0.7503, 0.9091], ["Sc", 0.8789, 0.5479, 0.6756], ["O", 0.7057, 0.7556, 0.8092], ["O", 0.9627, 0.2028, 0.6914], ["O", 0.3121, 0.8641, 0.6978], ["Ti", 0.3573, 0.0223, 0.944], ["Ti", 0.8206, 0.0614, 0.7143], ["Ti", 0.6691, 0.6075, 0.72], ["O", 0.3357, 0.1729, 0.6451], ["O", 0.3723, 0.1156, 0.7438], ["O", 0.8355, 0.3526, 0.6872], ["Sc", 0.722, 0.5956, 0.8839], ["O", 0.5315, 0.3771, 0.7641], ["Ti", 0.9987, 0.5632, 0.7848], ["O", 0.8063, 0.338, 0.9168], ["O", 0.6604, 0.0499, 0.6964], ["O", 0.8475, 0.6678, 0.6461], ["O", 0.2719, 0.9692, 0.9051], ["O", 0.6628, 0.2471, 0.757], ["Ti", 0.6937, 0.1988, 0.9406], ["O", 0.6708, 0.8943, 0.7355], ["Sc", 0.1607, 0.1524, 0.8681], ["O", 0.73, 0.756, 0.9055], ["O", 0.098, 0.872, 0.7433], ["O", 0.3268, 0.8074, 0.7495], ["O", 0.3888, 0.9577, 0.8002], ["O", 0.4105, 0.7178, 0.6904], ["O", 0.109, 0.2976, 0.6451], ["O", 0.8638, 0.1632, 0.7472], ["O", 0.8335, 0.0545, 0.9082], ["O", 0.9623, 0.1605, 0.8008], ["O", 0.8375, 0.6986, 0.8494], ["O", 0.8071, 0.6368, 0.9624], ["Ti", 0.8161, 0.4967, 0.9348], ["Ti", 0.2503, 0.3907, 0.7168], ["Sc", 0.444, 0.3892, 0.8398], ["O", 0.0468, 0.6005, 0.7482], ["O", 0.2205, 0.2792, 0.8317], ["O", 0.1086, 0.2018, 0.9047], ["Ti", 0.348, 0.7765, 0.7901], ["O", 0.2274, 0.8278, 0.6449], ["Sc", 0.0968, 0.1318, 0.6772], ["O", 0.2385, 0.3842, 0.7694], ["O", 0.9156, 0.6339, 0.908], ["O", 0.1824, 0.1009, 0.7811], ["O", 0.5009, 0.0591, 0.8586], ["O", 0.1101, 0.7655, 0.8658], ["O", 0.9029, 0.9613, 0.702], ["O", 0.8264, 0.1652, 0.9593], ["Ti", 0.6406, 0.331, 0.7936], ["Ti", 0.1511, 0.5177, 0.9438], ["O", 0.4477, 0.5382, 0.8139], ["O", 0.4726, 0.7159, 0.7725], ["Ti", 0.8304, 0.1927, 0.7837], ["O", 0.9847, 0.7337, 0.8072], ["O", 0.4514, 0.7846, 0.8254], ["O", 0.9501, 0.3853, 0.7888], ["O", 0.9866, 0.981, 0.6468], ["Sc", 0.4497, 0.5101, 0.7702], ["O", 0.679, 0.6663, 0.7583], ["Ti", 0.1469, 0.2416, 0.7947], ["O", 0.4969, 0.5113, 0.6453], ["Ti", 0.6647, 0.6603, 0.9447], ["O", 0.1813, 0.6519, 0.8006], ["O", 0.0057, 0.0384, 0.9585], ["O", 0.4276, 0.5156, 0.7273], ["Ti", 0.0335, 0.8322, 0.8444], ["O", 0.8397, 0.6733, 0.7036], ["O", 0.6752, 0.8964, 0.8558], ["Sc", 0.4825, 0.3405, 0.6693], ["O", 0.5096, 0.1832, 0.6924], ["O", 0.5426, 0.5773, 0.8645], ["O", 0.5153, 0.0277, 0.9618], ["O", 0.4477, 0.2344, 0.8116], ["O", 0.0777, 0.6629, 0.693], ["Ti", 0.1576, 0.763, 0.7288], ["O", 0.6921, 0.2106, 0.8106], ["Ti", 0.2362, 0.6992, 0.6714], ["Ti", 0.9921, 0.1574, 0.9354], ["O", 0.119, 0.336, 0.9572], ["O", 0.6525, 0.4622, 0.8264], ["O", 0.3358, 0.649, 0.6424], ["O", 0.5085, 0.5311, 0.9614], ["O", 0.5214, 0.0472, 0.6459], ["O", 0.6869, 0.9871, 0.7911], ["O", 0.1673, 0.599, 0.91], ["Ti", 0.6584, 0.8262, 0.7718], ["O", 0.526, 0.149, 0.9168], ["O", 0.1623, 0.4718, 0.694], ["O", 0.6571, 0.8148, 0.6443], ["O", 0.6588, 0.3474, 0.6472], ["O", 0.1434, 0.1962, 0.7281], ["O", 0.3036, 0.326, 0.6869], ["Ti", 0.3043, 0.0658, 0.8036], ["O", 0.3002, 0.6384, 0.9624], ["O", 0.6573, 0.4875, 0.9197], ["O", 0.9967, 0.5233, 0.9601], ["O", 0.8007, 0.51, 0.7845], ["O", 0.334, 0.1499, 0.9611], ["O", 0.6072, 0.4278, 0.7075], ["Sc", 0.8315, 0.8138, 0.6712], ["Ti", 0.4214, 0.1092, 0.8845], ["Ti", 0.5547, 0.7004, 0.8358], ["O", 0.9777, 0.9588, 0.8668], ["Sc", 0.5852, 1.0, 0.8289], ["O", 0.3759, 0.2431, 0.8732], ["Ti", 0.7868, 0.6385, 0.8109], ["Sc", 0.3422, 0.0194, 0.6691], ["O", 0.6309, 0.6963, 0.6914], ["Ti", 0.1924, 0.0621, 0.7344], ["Sc", 0.487, 0.8736, 0.718]]}, "structure_after_r2scan": {"lattice_angstrom": [[9.567, 5.524, 0.0], [-9.567, 5.524, 0.0], [0.0, 0.0, 46.296]], "sites_fractional": [["Ga", 0.0013, 0.5013, 0.6055], ["Ga", 0.1722, 0.8304, 0.6072], ["Ga", 0.0001, 0.9973, 0.6064], ["Ga", 0.1597, 0.3283, 0.6061], ["Ga", 0.3316, 0.6647, 0.6031], ["Ga", 0.3319, 0.1659, 0.605], ["Ga", 0.4996, 0.5012, 0.6046], ["Ga", 0.6673, 0.8348, 0.604], ["Ga", 0.5027, 0.0047, 0.6068], ["Ga", 0.6662, 0.3346, 0.6064], ["Ga", 0.8354, 0.6662, 0.606], ["Ga", 0.8325, 0.1701, 0.6059], ["N", 0.1662, 0.6654, 0.5912], ["N", 0.334, 0.9996, 0.5923], ["N", 0.1645, 0.1647, 0.5921], ["N", 0.3294, 0.4947, 0.5918], ["N", 0.5002, 0.8361, 0.5921], ["N", 0.4997, 0.3344, 0.5921], ["N", 0.6685, 0.6673, 0.5916], ["N", 0.8345, 0.0027, 0.5926], ["N", 0.6664, 0.1693, 0.5916], ["N", 0.8335, 0.4994, 0.5924], ["N", 0.0048, 0.8322, 0.5928], ["N", 0.9984, 0.3348, 0.5914], ["Ga", 0.1659, 0.6667, 0.5495], ["Ga", 0.3334, 0.9995, 0.5503], ["Ga", 0.1663, 0.1665, 0.5501], ["Ga", 0.3323, 0.4983, 0.5497], ["Ga", 0.5003, 0.8348, 0.5498], ["Ga", 0.5003, 0.3333, 0.55], ["Ga", 0.6674, 0.6666, 0.5497], ["Ga", 0.8341, 0.0012, 0.5501], ["Ga", 0.6666, 0.1671, 0.55], ["Ga", 0.8333, 0.4997, 0.5502], ["Ga", 0.0012, 0.8333, 0.5505], ["Ga", 0.9998, 0.3337, 0.5498], ["N", 0.0, 0.5, 0.5361], ["N", 0.1667, 0.8333, 0.5361], ["N", 0.0, 0.0, 0.5361], ["N", 0.1667, 0.3333, 0.5361], ["N", 0.3333, 0.6667, 0.5361], ["N", 0.3333, 0.1667, 0.5361], ["N", 0.5, 0.5, 0.5361], ["N", 0.6667, 0.8333, 0.5361], ["N", 0.5, 0.0, 0.5361], ["N", 0.6667, 0.3333, 0.5361], ["N", 0.8333, 0.6667, 0.5361], ["N", 0.8333, 0.1667, 0.5361], ["Ga", 0.0, 0.5, 0.4938], ["Ga", 0.1667, 0.8333, 0.4938], ["Ga", 0.0, 0.0, 0.4938], ["Ga", 0.1667, 0.3333, 0.4938], ["Ga", 0.3333, 0.6667, 0.4938], ["Ga", 0.3333, 0.1667, 0.4938], ["Ga", 0.5, 0.5, 0.4938], ["Ga", 0.6667, 0.8333, 0.4938], ["Ga", 0.5, 0.0, 0.4938], ["Ga", 0.6667, 0.3333, 0.4938], ["Ga", 0.8333, 0.6667, 0.4938], ["Ga", 0.8333, 0.1667, 0.4938], ["N", 0.1667, 0.6667, 0.48], ["N", 0.3333, 1.0, 0.48], ["N", 0.1667, 0.1667, 0.48], ["N", 0.3333, 0.5, 0.48], ["N", 0.5, 0.8333, 0.48], ["N", 0.5, 0.3333, 0.48], ["N", 0.6667, 0.6667, 0.48], ["N", 0.8333, 1.0, 0.48], ["N", 0.6667, 0.1667, 0.48], ["N", 0.8333, 0.5, 0.48], ["N", 0.0, 0.8333, 0.48], ["N", 1.0, 0.3333, 0.48], ["Ga", 0.1667, 0.6667, 0.4377], ["Ga", 0.3333, 1.0, 0.4377], ["Ga", 0.1667, 0.1667, 0.4377], ["Ga", 0.3333, 0.5, 0.4377], ["Ga", 0.5, 0.8333, 0.4377], ["Ga", 0.5, 0.3333, 0.4377], ["Ga", 0.6667, 0.6667, 0.4377], ["Ga", 0.8333, 1.0, 0.4377], ["Ga", 0.6667, 0.1667, 0.4377], ["Ga", 0.8333, 0.5, 0.4377], ["Ga", 0.0, 0.8333, 0.4377], ["Ga", 1.0, 0.3333, 0.4377], ["N", 0.0, 0.5, 0.4239], ["N", 0.1667, 0.8333, 0.4239], ["N", 0.0, 0.0, 0.4239], ["N", 0.1667, 0.3333, 0.4239], ["N", 0.3333, 0.6667, 0.4239], ["N", 0.3333, 0.1667, 0.4239], ["N", 0.5, 0.5, 0.4239], ["N", 0.6667, 0.8333, 0.4239], ["N", 0.5, 0.0, 0.4239], ["N", 0.6667, 0.3333, 0.4239], ["N", 0.8333, 0.6667, 0.4239], ["N", 0.8333, 0.1667, 0.4239], ["Ga", 0.0, 0.5, 0.3816], ["Ga", 0.1667, 0.8333, 0.3816], ["Ga", 0.0, 0.0, 0.3816], ["Ga", 0.1667, 0.3333, 0.3816], ["Ga", 0.3333, 0.6667, 0.3816], ["Ga", 0.3333, 0.1667, 0.3816], ["Ga", 0.5, 0.5, 0.3816], ["Ga", 0.6667, 0.8333, 0.3816], ["Ga", 0.5, 0.0, 0.3816], ["Ga", 0.6667, 0.3333, 0.3816], ["Ga", 0.8333, 0.6667, 0.3816], ["Ga", 0.8333, 0.1667, 0.3816], ["N", 0.1667, 0.6667, 0.3678], ["N", 0.3333, 1.0, 0.3678], ["N", 0.1667, 0.1667, 0.3678], ["N", 0.3333, 0.5, 0.3678], ["N", 0.5, 0.8333, 0.3678], ["N", 0.5, 0.3333, 0.3678], ["N", 0.6667, 0.6667, 0.3678], ["N", 0.8333, 1.0, 0.3678], ["N", 0.6667, 0.1667, 0.3678], ["N", 0.8333, 0.5, 0.3678], ["N", 0.0, 0.8333, 0.3678], ["N", 1.0, 0.3333, 0.3678], ["H", 0.3333, 1.0, 0.3458], ["H", 0.1667, 0.1667, 0.3458], ["H", 0.3333, 0.5, 0.3458], ["H", 0.5, 0.8333, 0.3458], ["H", 0.6667, 0.6667, 0.3458], ["H", 0.6667, 0.1667, 0.3458], ["H", 0.8333, 0.5, 0.3458], ["H", 0.0, 0.8333, 0.3458], ["H", 1.0, 0.3333, 0.3458], ["Ga", 0.9978, 0.5024, 0.0009], ["Ga", 0.1699, 0.8328, 0.9976], ["Ga", 0.0, 0.0016, 0.9983], ["Ga", 0.162, 0.333, 0.9987], ["Ga", 0.3321, 0.6644, 0.0013], ["Ga", 0.3335, 0.167, 0.0004], ["Ga", 0.4989, 0.5017, 0.0001], ["Ga", 0.6689, 0.832, 0.0004], ["Ga", 0.5023, 0.9999, 0.0021], ["Ga", 0.6668, 0.3324, 0.0031], ["Ga", 0.8313, 0.6648, 0.0017], ["Ga", 0.8333, 0.1657, 0.0004], ["N", 0.1659, 0.6685, 0.0142], ["N", 0.3326, 0.9986, 0.0141], ["N", 0.1666, 0.1687, 0.0129], ["N", 0.3296, 0.4955, 0.014], ["N", 0.5008, 0.8312, 0.0137], ["N", 0.4995, 0.3342, 0.0137], ["N", 0.6662, 0.6655, 0.0154], ["N", 0.8349, 0.0004, 0.0139], ["N", 0.6686, 0.1657, 0.0153], ["N", 0.8333, 0.5003, 0.0153], ["N", 0.0028, 0.8351, 0.0118], ["N", 0.9977, 0.3345, 0.0139], ["Ga", 0.1665, 0.6676, 0.056], ["Ga", 0.3326, 0.9993, 0.056], ["Ga", 0.1664, 0.1674, 0.0554], ["Ga", 0.3325, 0.4987, 0.0559], ["Ga", 0.5004, 0.8328, 0.0561], ["Ga", 0.4995, 0.3338, 0.0561], ["Ga", 0.6664, 0.6664, 0.0566], ["Ga", 0.8338, 0.0001, 0.0558], ["Ga", 0.6674, 0.1663, 0.0568], ["Ga", 0.834, 0.5004, 0.0568], ["Ga", 0.0013, 0.8343, 0.0551], ["Ga", 0.9999, 0.3336, 0.0559], ["N", 0.0, 0.5, 0.0699], ["N", 0.1667, 0.8333, 0.0699], ["N", 0.0, 0.0, 0.0699], ["N", 0.1667, 0.3333, 0.0699], ["N", 0.3333, 0.6667, 0.0699], ["N", 0.3333, 0.1667, 0.0699], ["N", 0.5, 0.5, 0.0699], ["N", 0.6667, 0.8333, 0.0699], ["N", 0.5, 0.0, 0.0699], ["N", 0.6667, 0.3333, 0.0699], ["N", 0.8333, 0.6667, 0.0699], ["N", 0.8333, 0.1667, 0.0699], ["Ga", 0.0, 0.5, 0.1122], ["Ga", 0.1667, 0.8333, 0.1122], ["Ga", 0.0, 0.0, 0.1122], ["Ga", 0.1667, 0.3333, 0.1122], ["Ga", 0.3333, 0.6667, 0.1122], ["Ga", 0.3333, 0.1667, 0.1122], ["Ga", 0.5, 0.5, 0.1122], ["Ga", 0.6667, 0.8333, 0.1122], ["Ga", 0.5, 0.0, 0.1122], ["Ga", 0.6667, 0.3333, 0.1122], ["Ga", 0.8333, 0.6667, 0.1122], ["Ga", 0.8333, 0.1667, 0.1122], ["N", 0.1667, 0.6667, 0.126], ["N", 0.3333, 1.0, 0.126], ["N", 0.1667, 0.1667, 0.126], ["N", 0.3333, 0.5, 0.126], ["N", 0.5, 0.8333, 0.126], ["N", 0.5, 0.3333, 0.126], ["N", 0.6667, 0.6667, 0.126], ["N", 0.8333, 1.0, 0.126], ["N", 0.6667, 0.1667, 0.126], ["N", 0.8333, 0.5, 0.126], ["N", 0.0, 0.8333, 0.126], ["N", 1.0, 0.3333, 0.126], ["Ga", 0.1667, 0.6667, 0.1683], ["Ga", 0.3333, 1.0, 0.1683], ["Ga", 0.1667, 0.1667, 0.1683], ["Ga", 0.3333, 0.5, 0.1683], ["Ga", 0.5, 0.8333, 0.1683], ["Ga", 0.5, 0.3333, 0.1683], ["Ga", 0.6667, 0.6667, 0.1683], ["Ga", 0.8333, 1.0, 0.1683], ["Ga", 0.6667, 0.1667, 0.1683], ["Ga", 0.8333, 0.5, 0.1683], ["Ga", 0.0, 0.8333, 0.1683], ["Ga", 1.0, 0.3333, 0.1683], ["N", 0.0, 0.5, 0.1821], ["N", 0.1667, 0.8333, 0.1821], ["N", 0.0, 0.0, 0.1821], ["N", 0.1667, 0.3333, 0.1821], ["N", 0.3333, 0.6667, 0.1821], ["N", 0.3333, 0.1667, 0.1821], ["N", 0.5, 0.5, 0.1821], ["N", 0.6667, 0.8333, 0.1821], ["N", 0.5, 0.0, 0.1821], ["N", 0.6667, 0.3333, 0.1821], ["N", 0.8333, 0.6667, 0.1821], ["N", 0.8333, 0.1667, 0.1821], ["Ga", 0.0, 0.5, 0.2244], ["Ga", 0.1667, 0.8333, 0.2244], ["Ga", 0.0, 0.0, 0.2244], ["Ga", 0.1667, 0.3333, 0.2244], ["Ga", 0.3333, 0.6667, 0.2244], ["Ga", 0.3333, 0.1667, 0.2244], ["Ga", 0.5, 0.5, 0.2244], ["Ga", 0.6667, 0.8333, 0.2244], ["Ga", 0.5, 0.0, 0.2244], ["Ga", 0.6667, 0.3333, 0.2244], ["Ga", 0.8333, 0.6667, 0.2244], ["Ga", 0.8333, 0.1667, 0.2244], ["N", 0.1667, 0.6667, 0.2382], ["N", 0.3333, 1.0, 0.2382], ["N", 0.1667, 0.1667, 0.2382], ["N", 0.3333, 0.5, 0.2382], ["N", 0.5, 0.8333, 0.2382], ["N", 0.5, 0.3333, 0.2382], ["N", 0.6667, 0.6667, 0.2382], ["N", 0.8333, 1.0, 0.2382], ["N", 0.6667, 0.1667, 0.2382], ["N", 0.8333, 0.5, 0.2382], ["N", 0.0, 0.8333, 0.2382], ["N", 1.0, 0.3333, 0.2382], ["H", 0.3333, 1.0, 0.2603], ["H", 0.1667, 0.1667, 0.2603], ["H", 0.3333, 0.5, 0.2603], ["H", 0.5, 0.8333, 0.2603], ["H", 0.6667, 0.6667, 0.2603], ["H", 0.6667, 0.1667, 0.2603], ["H", 0.8333, 0.5, 0.2603], ["H", 0.0, 0.8333, 0.2603], ["H", 1.0, 0.3333, 0.2603], ["O", 0.8203, 0.2007, 0.6448], ["O", 0.2267, 0.0131, 0.8413], ["O", 0.1957, 0.0393, 0.6953], ["Ti", 0.5445, 0.2661, 0.7324], ["O", 0.6938, 0.3273, 0.9639], ["O", 0.2049, 0.8489, 0.9572], ["Ti", 0.673, 0.1921, 0.6687], ["Ti", 0.8188, 0.9112, 0.8836], ["O", 0.0184, 0.5156, 0.6459], ["Ti", 0.5036, 0.6712, 0.6619], ["Ti", 0.0008, 0.351, 0.6678], ["O", 0.691, 0.8129, 0.9621], ["Sc", 0.1245, 0.7457, 0.9121], ["Sc", 0.8833, 0.55, 0.6744], ["O", 0.72, 0.753, 0.8084], ["O", 0.9913, 0.2265, 0.6957], ["O", 0.3123, 0.8628, 0.6989], ["Ti", 0.3609, 0.0187, 0.9444], ["Ti", 0.8254, 0.0688, 0.7156], ["Ti", 0.6793, 0.6093, 0.7185], ["O", 0.3303, 0.1662, 0.6448], ["O", 0.3793, 0.1119, 0.7413], ["O", 0.8348, 0.3523, 0.6864], ["Sc", 0.7324, 0.588, 0.8837], ["O", 0.5343, 0.3709, 0.7628], ["Ti", 0.9967, 0.5623, 0.7884], ["O", 0.8102, 0.3318, 0.9177], ["O", 0.6663, 0.0591, 0.6979], ["O", 0.8435, 0.6661, 0.6456], ["O", 0.2741, 0.9664, 0.9059], ["O", 0.6656, 0.2429, 0.7549], ["Ti", 0.6957, 0.1933, 0.9411], ["O", 0.6743, 0.8999, 0.7359], ["Sc", 0.1834, 0.1632, 0.8746], ["O", 0.7356, 0.7515, 0.9063], ["O", 0.1004, 0.8771, 0.7437], ["O", 0.3229, 0.7972, 0.7501], ["O", 0.3995, 0.957, 0.7998], ["O", 0.4144, 0.7196, 0.6912], ["O", 0.0993, 0.2875, 0.6441], ["O", 0.8797, 0.1575, 0.7499], ["O", 0.8443, 0.0435, 0.9079], ["O", 0.9757, 0.1623, 0.8071], ["O", 0.8468, 0.7405, 0.8543], ["O", 0.8075, 0.6336, 0.9624], ["Ti", 0.8141, 0.4898, 0.9354], ["Ti", 0.2324, 0.3831, 0.713], ["Sc", 0.467, 0.3948, 0.8443], ["O", 0.0311, 0.6054, 0.7514], ["O", 0.2432, 0.2817, 0.8376], ["O", 0.1204, 0.2183, 0.9082], ["Ti", 0.3514, 0.7725, 0.7908], ["O", 0.2224, 0.8241, 0.6458], ["Sc", 0.0933, 0.1286, 0.675], ["O", 0.2471, 0.3874, 0.7811], ["O", 0.9164, 0.6261, 0.9086], ["O", 0.2088, 0.1024, 0.786], ["O", 0.5058, 0.0501, 0.8572], ["O", 0.1096, 0.7609, 0.8688], ["O", 0.903, 0.9716, 0.6996], ["O", 0.8273, 0.1576, 0.9597], ["Ti", 0.6494, 0.3149, 0.7905], ["Ti", 0.153, 0.5129, 0.9442], ["O", 0.4882, 0.5335, 0.8139], ["O", 0.4779, 0.7132, 0.7736], ["Ti", 0.8496, 0.1868, 0.787], ["O", 0.9847, 0.7224, 0.8132], ["O", 0.4562, 0.7778, 0.826], ["O", 0.949, 0.3839, 0.7892], ["O", 0.9853, 0.9764, 0.6457], ["Sc", 0.4495, 0.5024, 0.7703], ["O", 0.6735, 0.662, 0.7556], ["Ti", 0.1633, 0.2363, 0.8015], ["O", 0.4967, 0.5111, 0.6452], ["Ti", 0.6664, 0.6591, 0.9445], ["O", 0.1831, 0.6511, 0.8016], ["O", 0.0103, 0.0338, 0.9589], ["O", 0.3924, 0.5027, 0.7289], ["Ti", 0.0482, 0.8426, 0.8479], ["O", 0.8483, 0.6797, 0.7026], ["O", 0.6895, 0.8925, 0.855], ["Sc", 0.4784, 0.337, 0.6679], ["O", 0.5099, 0.1833, 0.6908], ["O", 0.5374, 0.5846, 0.867], ["O", 0.5166, 0.0228, 0.9626], ["O", 0.4801, 0.2479, 0.8137], ["O", 0.0764, 0.6636, 0.6944], ["Ti", 0.1527, 0.76, 0.7304], ["O", 0.7011, 0.1991, 0.8098], ["Ti", 0.2368, 0.6914, 0.6735], ["Ti", 0.9914, 0.152, 0.9367], ["O", 0.1172, 0.3323, 0.9589], ["O", 0.6868, 0.4827, 0.8437], ["O", 0.3411, 0.6546, 0.6425], ["O", 0.5092, 0.5282, 0.9611], ["O", 0.5208, 0.0434, 0.6461], ["O", 0.7023, 0.9814, 0.792], ["O", 0.1684, 0.5955, 0.9107], ["Ti", 0.6645, 0.8203, 0.7718], ["O", 0.5322, 0.1344, 0.9165], ["O", 0.166, 0.4887, 0.6888], ["O", 0.6579, 0.8135, 0.6442], ["O", 0.6556, 0.3435, 0.6465], ["O", 0.162, 0.2085, 0.7332], ["O", 0.2955, 0.3211, 0.6848], ["Ti", 0.3289, 0.073, 0.8086], ["O", 0.3016, 0.6363, 0.9627], ["O", 0.6589, 0.4811, 0.9199], ["O", 0.0004, 0.5221, 0.9604], ["O", 0.7899, 0.5001, 0.7917], ["O", 0.34, 0.1486, 0.961], ["O", 0.6004, 0.4277, 0.706], ["Sc", 0.8293, 0.8143, 0.67], ["Ti", 0.4275, 0.0971, 0.8843], ["Ti", 0.5644, 0.6998, 0.8368], ["O", 0.0085, 0.9742, 0.8714], ["Sc", 0.5996, 0.9925, 0.8297], ["O", 0.3978, 0.2435, 0.8771], ["Ti", 0.7902, 0.6366, 0.8191], ["Sc", 0.3358, 0.0115, 0.6693], ["O", 0.6312, 0.6956, 0.6916], ["Ti", 0.1999, 0.0668, 0.7347], ["Sc", 0.4872, 0.8742, 0.7193]]}, "definitions": "The barrier for holes is the channel's valence edge less the insulator's, and that for electrons is the insulator's conduction edge less the channel's. By our own rule, the glass's valence edge passes over one filled level for every 20 anions, which in oxides usually puts it 0.2 to 0.7 eV under the highest, and with nitrogen can put it further. Its conduction edge passes over up to as many empty levels that are spread over fewer than ten atoms.", "run_times": ["r²SCAN and HSE06 on the channel's crystal (4 atoms): 11 s on 16 vCPUs (Intel Xeon).", "melt, quench and vibrations of the glass with PET-MAD, 6 runs (114 atoms): 959 to 2,454 s each on 4 vCPUs (AMD EPYC, Intel Xeon).", "r²SCAN relaxation of the glass in the DFT code, 6 runs (114 atoms): 148 to 847 s each on 16 vCPUs (AMD EPYC).", "levels of the glass in the DFT code, once with HSE06 and twice with dielectric-dependent PBE0, 6 runs (114 atoms): 301 to 576 s each on 16 vCPUs (AMD EPYC, Intel Xeon).", "melt and quench of the insulator on the channel with PET-MAD, 10 runs (291 atoms): 641 to 2,564 s each on 16 vCPUs (AMD EPYC, Intel Xeon).", "r²SCAN relaxation of the stack in the DFT code, 10 runs (381 atoms): 397 to 714 s each on 16 vCPUs (AMD EPYC, Intel Xeon)."]}